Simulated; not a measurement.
{"formula": "Al2SiO4(OH)2", "space_group": "Pnma", "property": "relaxed structure and ground state", "method": {"name": "rev-vdW-DF2", "program": "VASP 6.6.1", "in_general": "The crystal is relaxed with density functional theory in VASP, a plane-wave PAW code, using rev-vdW-DF2, a nonlocal van der Waals functional, with spin. DFT starts from a learned potential's guess (PET-MAD or PET-OMat) where that lies near the starting structure, and from the starting structure too where the guess goes far. A few collinear magnetic orders are tried wherever a moment survives, and the relaxation keeps the starting symmetry unless such an order lowers it. All this is at 0 K, for perfectly ordered crystals, without zero-point energy, spin–orbit coupling or a Hubbard U. VASP gives the energies, forces and stresses, and our own optimiser moves the atoms and the cell, with the stress corrected for the finite cutoff.", "caveats": ["The real crystal has each H in one of two places at random. This is an ordered model of it."]}, "structure": {"cell": {"a": 9.015, "b": 8.575, "c": 4.687}, "sites": [["Al", "8d", 0.13, 0.0804, 0.0958], ["H", "8d", 0.2215, 0.1365, 0.556], ["Si", "4c", 0.4391, 0.25, 0.8987], ["O", "4c", 0.0295, 0.25, 0.2935], ["O", "4c", 0.2538, 0.25, 0.9289], ["O", "8d", 0.0072, 0.5944, 0.2137], ["O", "8d", 0.248, 0.5636, 0.908]], "relaxed_in": "rev-vdW-DF2", "starting_structure": "a calculated one from the Open Quantum Materials Database", "before_relaxation": {"space_group": "Pnma", "cell": {"a": 8.948, "b": 8.479, "c": 4.662}, "sites": [["Al", "8d", 0.1298, 0.0802, 0.0974], ["H", "8d", 0.2211, 0.1383, 0.5615], ["Si", "4c", 0.4392, 0.25, 0.9004], ["O", "4c", 0.0276, 0.25, 0.2897], ["O", "4c", 0.2531, 0.25, 0.9283], ["O", "8d", 0.0061, 0.5933, 0.2162], ["O", "8d", 0.2482, 0.5652, 0.9115]]}}, "values": {"volume_Å3_per_atom": 8.23, "density_g_per_cm3": 3.3, "formation_energy_eV_per_atom": -2.528, "band_gap_eV": 5.34, "least_direct_gap_eV": 5.34, "magnetic_order": "none"}, "notes_on_the_results": {"notes": ["Relaxed Al₂SiO₄(OH)₂: space group Pnma, 44 atoms in the primitive cell, 8.23 Å³ per atom, 3.30 g/cm³", "Neighbours: Al has 6 O at 1.84 to 1.99 Å [AlO₆ octahedron, angles 84 to 100°]. H has 1 O at 0.97 Å, and faces 1 O at 2.02 Å (O–H···O 152°). Si has 4 O (3 at 1.66 and 1 at 1.68 Å) [SiO₄ tetrahedron, angles 107 to 115°]. O1, O2 and O3 have 1 Si at 1.66 to 1.68 Å and 2 Al at 1.91 to 1.99 Å. O4 has 1 H at 0.97 Å and 2 Al at 1.84 and 1.85 Å (Al–O–Al 141°). The shortest Al–Al distance is 2.86 Å and Al–Si 3.23 Å.", "Formation energy: −2.528 eV per atom, from fcc Al (space group Fm-3m), H₂ molecules, Si (space group Fd-3m) and O₂ molecules.", "Magnetism: no moments survive from a start with parallel spins.", "Band gap (rev-vdW-DF2): 5.34 eV, direct, at Γ."]}, "run_times": {"this_calculation": ["The learned potential PET-MAD, first guess at the structure, which DFT may not use (44 atoms): 22 s on 4 vCPUs (AMD EPYC).", "VASP, rev-vdW-DF2 single point, 2 runs (44 atoms): 1.8 min (16 k-points, spin-polarised, light settings) and 3.0 min (60 k-points) on 32 vCPUs (AMD EPYC).", "The learned potential PET-OMat, finite-difference Hessian to precondition DFT's relaxation (44 atoms): 13 s on 4 vCPUs (Intel Xeon).", "VASP, rev-vdW-DF2 relaxation (44 atoms, 16 k-points, 4 steps): 9.7 min on 32 vCPUs (AMD EPYC).", "VASP, rev-vdW-DF2 single point with band energies (44 atoms, 24 k-points, bands at 62 k-points): 4.5 min on 32 vCPUs (AMD EPYC).", "Together these used 10 vCPU-hours."]}}